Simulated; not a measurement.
{"formula": "TlCeS2Cl", "space_group": "P2_1/m", "property": "relaxed structure and formation energy", "method": {"name": "r²SCAN+rVV10", "program": "our DFT code", "known_error": "On compounds with a large volume per atom in our tests, it missed measured formation enthalpies by 0.06 eV per atom and volumes by 1.7% on average. Its competing phases and elements may have used any of our builds. Put on one zero, their energies agreed within 0.13 meV per atom in nine of ten, but about one magnetic run in fifty ended in another state."}, "notes": ["A learned potential took the relaxation's first steps, and DFT finished it. No distortion of lower symmetry was looked for, except any that an order of spins or orbitals brings, so the crystal may be unstable against one.", "The values with spin–orbit coupling rest on a further run, with no atom moved. All the others leave it out. In our tests on six compounds, our DFT code and VASP differed by 0.01 eV per atom on average in the coupling's effect on the formation energy.", "The hull is built from a list of measured and predicted phases of these elements, in the same method. Most of those were relaxed by a learned potential and then loosely by DFT, which in a few left the potential's cell as it was.", "Without spin–orbit coupling, which lowers free atoms of Tl, Pb, Bi and Po, the cohesive energy is too high.", "A label such as S1 counts that element's sites, in the structure's order.", "Our list of phases has no other structure of this formula, so none was compared.", "Without spin–orbit coupling, a narrow gap in r²SCAN+rVV10 of a compound of Sb, Te, Hg or Tl can be too wide as well as too narrow."], "values": {"formation_energy_eV_per_atom": -1.63, "energy_above_hull_meV_per_atom": 107, "cohesive_energy_eV_per_atom": 4.46, "band_gap_eV": 0.99, "gap_is_direct": true, "least_direct_gap_eV": 0.99, "density_g_per_cm3": 5.06, "volume_Å3_per_atom": 29.16, "magnetic_order": "none", "formation_energy_with_spin_orbit_eV_per_atom": -1.599, "band_gap_with_spin_orbit_eV": 0.9, "least_direct_gap_with_spin_orbit_eV": 0.9, "dimensions_of_bonding": 3, "is_polar": false, "nearest_neighbours_Å": {"Ce–Cl": 2.61, "Ce–S": 2.68, "Tl–S": 3.2}, "neighbours": {"Tl": "5 S (1 at 3.20, 2 at 3.25 and 2 at 3.29 Å) and 2 Cl at 3.20 Å", "Ce": "1 Cl at 2.61 Å and 5 S (2 at 2.68, 2 at 2.76 and 1 at 2.79 Å) [CeClS₅ octahedron, angles 82 to 99°]", "S1": "2 Ce at 2.68 Å (99° apart) and 3 Tl (1 at 3.20 and 2 at 3.25 Å)", "S2": "3 Ce (2 at 2.76 and 1 at 2.79 Å) and 2 Tl at 3.29 Å", "Cl": "1 Ce at 2.61 Å and 2 Tl at 3.20 Å"}, "lowest_mixture_of_other_formulas": [{"formula": "Ce3S5", "space_group": "Pnma", "share_of_atoms": 0.337, "formation_energy_eV_per_atom": -2.321, "structure_is_by_analogy": true}, {"formula": "TlCl", "space_group": "Pm-3m", "share_of_atoms": 0.295, "formation_energy_eV_per_atom": -1.214, "structure_is_from": "the Materials Project"}, {"formula": "TlCe2S6", "space_group": "Immm", "share_of_atoms": 0.284, "formation_energy_eV_per_atom": -1.504, "structure_is_by_analogy": true}, {"formula": "Tl2CeCl5", "space_group": "Pnma", "share_of_atoms": 0.084, "formation_energy_eV_per_atom": -2.013, "structure_is_from": "Alexandria"}], "energy_above_that_mixture_meV_per_atom": 107}, "structure": {"cell": {"a": 8.36, "b": 4.063, "c": 8.826, "beta": 103.42}, "sites": [["Tl", "2e", 0.1822, 0.25, 0.2459], ["Ce", "2e", 0.6806, 0.25, 0.1642], ["S", "2e", 0.1247, 0.25, 0.875], ["S", "2e", 0.5451, 0.25, 0.8441], ["Cl", "2e", 0.7773, 0.25, 0.4679]], "relaxed_in": "r²SCAN+rVV10", "before_relaxation": {"source": "a calculated one from the Alexandria database", "space_group": "P2_1/m", "cell": {"a": 8.625, "b": 4.095, "c": 8.987, "beta": 104.45}, "sites": [["Tl", "2e", 0.181, 0.25, 0.2329], ["Ce", "2e", 0.6745, 0.25, 0.1695], ["S", "2e", 0.1332, 0.25, 0.8619], ["S", "2e", 0.547, 0.25, 0.8522], ["Cl", "2e", 0.7419, 0.25, 0.4704]]}}, "notes_on_the_results": {"notes": ["Through its 5 S and 2 Cl, Tl shares faces with 2 Tl, edges with 2 Tl and 4 Ce, and corners with 6 Ce. Through its 5 S and 1 Cl, Ce shares edges with 4 Tl and 4 Ce, and corners with 6 Tl.", "The formation energy is relative to hcp Tl, fcc Ce, orthorhombic S₈ and Cl₂ molecules.", "No moments survive from a start with parallel spins.", "The band gap is direct, at the zone-boundary point k = (0.5, 0, −0.5). Here k is in the reciprocal axes of the conventional cell."]}, "run_times": {"relaxation_and_ground_state": ["The learned potential PET-MAD, first guess at the structure, which DFT may not use (10 atoms): 12 s on 4 vCPUs (AMD EPYC).", "Our DFT code, r²SCAN+rVV10 single point, 2 runs (10 atoms, 36 k-points): 14 s and 19 s (spin-polarised) on 4 vCPUs (Intel Xeon).", "Our DFT code, r²SCAN+rVV10 relaxation, 2 runs (10 atoms): 13 s (144 k-points, 2 steps) and 23 s (36 k-points, 10 steps) on 16 vCPUs (Intel Xeon).", "Our DFT code, r²SCAN+rVV10 single point with band energies, 2 runs (10 atoms, 80 k-points): 7 s (bands at 24 k-points) and 16 s (bands at 153 k-points) on 16 vCPUs (Intel Xeon).", "Our DFT code, r²SCAN+rVV10+SOC single point with band energies (10 atoms, 36 k-points, bands at 13 k-points): 12 s on 16 vCPUs (Intel Xeon).", "Together these used 22 vCPU-minutes."]}}